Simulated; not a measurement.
{"material": "amorphous Si₅₅H₃₃C₁₂ at 1.803 g/cm³", "family": "covalent amorphous films", "design": {"base": "Si", "second": "H", "second_percent": 33, "third": "C", "third_percent": 12, "fourth": null, "fourth_percent": 0, "packing": 82}, "nominal_atomic_percent": {"C": 12.0, "H": 33.0, "Si": 55.0}, "method": "One cell of this glass, which learned potentials quenched from the melt and DFT then relaxed. One cell's values scatter about the glass's. Springs hindered gas molecules from forming while it was hot, and where there is Si they also hinder any O from bonding to C or H. The density is an input. So fast a quench leaves far more dangling bonds than a real film has, and the composition may really crystallise or unmix. VASP then calculated the cells in r²SCAN+rVV10 at one k-point, without spin. A cell counts as relaxed if no force is over 0.15 eV/Å. A learned potential proposes how the ions follow a strain or a field, and directions in which it slides are pinned. That can leave one cell's modulus a fifth too high. The moduli are Voigt's averages, an upper bound. Neighbours are counted within 0.4 Å of the sum of their covalent radii but not across four-membered rings, and their means are over the atoms other than hydrogen. The mean bond length averages each kind of bond's median, and leaves out bonds to hydrogen. The formation energy is from the elements' crystals and molecules, whose runs had their own cutoff and k-meshes, with no correction. The electrons' responses are plain r²SCAN's. The spectrum is of independent electrons on a finer mesh, with the empty bands raised by HSE06's shift. The index is at 633 nm, from ε∞ in a finite field, with that spectrum's dispersion. A defect's absorption can pull a cell's index below √ε∞.", "check_against_measurements": {"summary": "Against measurements on deposited films, at their measured densities, this method's mean error, and its root-mean-square error in a change, were: Young's modulus 15% high and 31% (9 cases, and 4 with no value); index 31% high and 76% (10 cases, and 7 with no value); dielectric constant κ 4% low and 23% (13 cases, and 1 with no value). Over amorphous materials of all sorts, they were 1% high and 2% for 50 bond lengths, and 1% high and 13% for 53 coordination numbers. The index did no better than predicting no change. No formation energy or thermal conductivity was compared.", "properties": {"Young's modulus": {"bar": "missed, with an error in a change of 31%, against a bar of 22% and 143% for predicting no change", "least_change_taken_as_resolved": "37%"}, "dielectric constant κ": {"bar": "missed, with an error in a change of 23%, against a bar of 15% and 40% for predicting no change", "least_change_taken_as_resolved": "27%"}, "mean bond length": {"bar": "missed, with an error in a change of 2.7% among films, against a bar of 2% and 22% for predicting no change", "least_change_taken_as_resolved": "4%"}, "mean coordination number": {"bar": "missed, with an error in a change of 13% (15% among films), against a bar of 10% and 69% for predicting no change", "least_change_taken_as_resolved": "17%"}}, "failed": {"refractive index": "an error in a change of 76%, against a bar of 3.5% and 18% for predicting no change"}}, "caution": "Some of these results are doubtful; see the notes after them.", "atoms_in_the_cell": {"C": 16, "H": 44, "Si": 73}, "density_g_per_cm3": 1.803, "youngs_modulus_gpa": 49.505, "mean_coordination": 3.865, "mean_bond_length_angstrom": 2.286, "formation_energy_ev_per_atom": 0.168, "pressure_gpa": -1.358, "bulk_modulus_gpa": 31.295, "shear_modulus_gpa": 20.021, "hse06_gap_between_levels_at_gamma_ev": 0.301, "failures": ["It gave no response to a field. Its gap in r²SCAN is under 0.25 eV, which is too narrow for a finite field."], "structure_from_the_learned_potential": {"cubic_cell_side_angstrom": 12.818, "positions_angstrom": {"C": [[3.835, 3.83, 3.484], [11.03, 6.406, 3.358], [7.678, 4.414, 12.722], [10.912, 6.148, 12.675], [2.152, 2.255, 12.798], [7.138, 6.856, 2.326], [2.524, 3.232, 2.929], [1.335, 4.306, 5.638], [3.01, 6.092, 11.333], [5.156, 4.151, 9.391], [1.028, 5.15, 0.801], [4.845, 3.233, 10.554], [1.716, 2.086, 11.531], [6.008, 5.718, 6.256], [12.541, 4.647, 10.801], [1.07, 4.458, 6.886]], "H": [[11.092, 5.521, 2.725], [3.632, 4.416, 0.824], [5.504, 3.583, 8.526], [8.16, 6.387, 10.457], [2.753, 5.095, 10.969], [1.552, 2.951, 10.891], [10.133, 5.797, 11.995], [1.41, 5.263, 7.539], [12.215, 5.597, 10.364], [3.862, 4.915, 3.397], [11.282, 7.082, 12.252], [6.855, 5.499, 6.909], [4.472, 3.764, 11.428], [4.959, 7.123, 8.916], [4.961, 7.775, 12.631], [6.719, 4.402, 12.202], [5.594, 6.696, 6.507], [6.339, 5.717, 5.22], [7.514, 4.123, 0.943], [5.241, 4.958, 6.397], [5.938, 4.87, 9.645], [9.201, 5.099, 9.169], [3.664, 2.696, 6.162], [4.101, 2.479, 10.289], [11.216, 6.091, 4.388], [10.261, 4.399, 5.999], [0.805, 5.254, 3.388], [11.872, 6.523, 8.44], [10.015, 6.804, 3.313], [5.737, 2.694, 10.882], [6.884, 7.654, 3.022], [4.039, 6.044, 11.681], [8.051, 5.438, 12.715], [3.979, 3.592, 4.536], [0.792, 4.605, 10.587], [8.154, 7.012, 1.956], [2.956, 6.783, 10.49], [8.279, 7.612, 5.125], [4.699, 3.44, 2.941], [7.078, 5.893, 2.833], [10.432, 6.368, 0.807], [6.449, 6.876, 1.484], [4.569, 6.786, 3.164], [4.28, 4.72, 9.075]], "Si": [[5.65, 8.25, 9.601], [8.141, 1.012, 11.805], [5.97, 11.831, 4.823], [10.31, 1.765, 2.311], [10.43, 10.519, 10.858], [8.91, 3.251, 11.896], [2.1, 8.722, 7.302], [6.676, 0.208, 6.644], [12.577, 9.356, 10.144], [12.088, 9.376, 4.584], [2.784, 10.832, 3.983], [1.013, 1.082, 6.944], [10.653, 12.285, 5.827], [1.031, 3.808, 3.935], [1.514, 11.805, 12.704], [4.796, 0.474, 8.069], [7.921, 1.601, 3.049], [1.758, 6.567, 12.649], [6.926, 1.018, 1.021], [2.644, 0.721, 0.905], [11.642, 1.439, 11.355], [0.623, 12.418, 8.7], [11.711, 3.25, 9.776], [5.804, 9.701, 5.898], [5.728, 10.159, 8.242], [0.896, 0.456, 10.962], [5.606, 11.004, 1.44], [2.653, 9.747, 12.664], [7.416, 2.282, 5.895], [9.625, 10.696, 8.707], [12.31, 7.719, 2.91], [0.503, 11.221, 3.771], [8.555, 9.311, 11.737], [4.758, 8.928, 11.696], [7.915, 7.784, 10.023], [3.809, 0.051, 4.556], [1.854, 10.44, 8.851], [9.59, 9.126, 0.97], [1.434, 6.555, 2.21], [11.939, 9.088, 1.042], [5.384, 12.175, 11.025], [12.687, 9.228, 6.822], [3.501, 8.995, 5.316], [2.304, 3.787, 1.073], [6.489, 10.426, 12.169], [9.203, 8.481, 8.135], [0.651, 8.504, 12.173], [6.916, 0.672, 9.732], [10.951, 3.07, 6.038], [11.634, 11.28, 7.678], [11.913, 2.377, 4.003], [3.632, 9.709, 2.052], [11.521, 7.975, 8.394], [10.918, 2.869, 0.292], [3.298, 1.301, 6.515], [9.88, 10.284, 4.743], [12.694, 0.356, 4.947], [4.833, 0.144, 0.382], [2.556, 1.339, 3.087], [9.463, 1.36, 6.543], [3.363, 7.65, 3.27], [10.145, 12.584, 11.932], [9.24, 10.832, 2.535], [8.155, 2.211, 8.297], [10.638, 12.412, 1.435], [12.682, 11.282, 1.513], [7.254, 11.99, 2.842], [12.718, 3.073, 7.564], [4.021, 11.417, 9.248], [9.42, 3.698, 9.628], [12.208, 4.792, 12.693], [7.554, 11.688, 8.375], [8.217, 8.88, 5.91]]}}, "structure_relaxed_by_dft": {"cubic_cell_side_angstrom": 12.818, "positions_angstrom": {"C": [[3.978, 3.701, 3.397], [11.032, 6.363, 3.309], [7.741, 4.454, 12.747], [10.934, 6.136, 12.638], [2.168, 2.27, 12.788], [7.215, 7.092, 2.264], [2.561, 3.229, 2.949], [1.428, 4.368, 5.694], [3.068, 6.067, 11.36], [5.201, 4.161, 9.488], [1.047, 5.157, 0.84], [4.916, 3.254, 10.673], [1.775, 2.076, 11.5], [5.618, 5.724, 6.282], [12.594, 4.637, 10.799], [1.064, 4.479, 6.935]], "H": [[11.105, 5.492, 2.651], [3.654, 4.434, 0.84], [5.585, 3.591, 8.634], [8.087, 6.326, 10.384], [2.774, 5.074, 11.005], [1.65, 2.917, 10.816], [10.2, 5.775, 11.906], [1.324, 5.318, 7.594], [12.27, 5.594, 10.364], [4.095, 4.784, 3.322], [11.308, 7.083, 12.238], [6.462, 5.604, 6.965], [4.53, 3.796, 11.539], [4.881, 7.144, 8.903], [4.97, 7.758, 12.634], [6.768, 4.453, 12.247], [5.098, 6.66, 6.497], [5.982, 5.733, 5.254], [7.591, 4.167, 0.975], [4.925, 4.892, 6.417], [5.948, 4.925, 9.733], [9.228, 5.093, 9.131], [3.573, 2.721, 6.175], [4.187, 2.478, 10.424], [11.214, 6.021, 4.334], [10.261, 4.381, 5.965], [0.68, 5.211, 3.454], [11.757, 6.458, 8.451], [10.012, 6.758, 3.272], [5.826, 2.739, 11.008], [7.065, 8.06, 2.747], [4.096, 5.995, 11.714], [8.13, 5.474, 12.726], [4.185, 3.42, 4.432], [0.845, 4.576, 10.583], [8.241, 7.017, 1.898], [3.03, 6.751, 10.507], [8.217, 7.573, 5.118], [4.751, 3.245, 2.768], [7.03, 6.294, 2.984], [10.406, 6.326, 0.755], [6.529, 6.999, 1.421], [4.599, 6.75, 3.192], [4.3, 4.682, 9.148]], "Si": [[5.592, 8.261, 9.583], [8.127, 1.049, 11.725], [5.948, 11.851, 4.822], [10.403, 1.778, 2.282], [10.418, 10.497, 10.9], [8.946, 3.27, 11.896], [2.074, 8.541, 7.39], [6.693, 0.198, 6.643], [12.52, 9.301, 10.142], [12.08, 9.353, 4.604], [2.754, 10.818, 4.045], [0.982, 1.048, 6.944], [10.597, 12.245, 5.858], [1.132, 3.865, 3.989], [1.55, 11.798, 12.706], [4.795, 0.481, 8.104], [7.983, 1.603, 2.98], [1.825, 6.576, 12.669], [6.968, 1.026, 0.957], [2.669, 0.723, 0.896], [11.682, 1.431, 11.328], [0.606, 12.393, 8.699], [11.731, 3.253, 9.768], [5.75, 9.706, 5.88], [5.684, 10.168, 8.223], [0.926, 0.443, 10.96], [5.588, 11.0, 1.462], [2.665, 9.729, 12.672], [7.379, 2.321, 5.976], [9.573, 10.674, 8.737], [12.309, 7.703, 2.917], [0.475, 11.205, 3.782], [8.47, 9.221, 11.679], [4.752, 8.914, 11.704], [7.857, 7.726, 9.942], [3.77, 0.056, 4.575], [1.804, 10.392, 8.82], [9.698, 9.312, 0.781], [1.487, 6.642, 2.152], [12.017, 9.081, 1.027], [5.403, 12.125, 11.018], [12.671, 9.19, 6.855], [3.418, 8.965, 5.375], [2.323, 3.792, 1.082], [6.486, 10.404, 12.202], [9.159, 8.47, 8.097], [0.678, 8.472, 12.124], [6.868, 0.722, 9.687], [10.97, 3.061, 5.998], [11.595, 11.25, 7.707], [12.007, 2.353, 4.004], [3.618, 9.717, 2.106], [11.463, 7.922, 8.382], [10.975, 2.866, 0.258], [3.265, 1.311, 6.539], [9.874, 10.243, 4.723], [12.639, 0.311, 4.971], [4.853, 0.149, 0.374], [2.445, 1.319, 3.088], [9.459, 1.355, 6.499], [3.404, 7.629, 3.315], [10.132, 12.611, 11.892], [9.259, 10.868, 2.519], [8.194, 2.222, 8.282], [10.663, 12.435, 1.403], [12.701, 11.293, 1.499], [7.259, 12.026, 2.844], [12.714, 3.059, 7.558], [3.975, 11.406, 9.266], [9.444, 3.7, 9.621], [12.255, 4.794, 12.692], [7.515, 11.684, 8.392], [8.171, 8.862, 5.874]]}}, "notes_on_the_results": {"known_limit": "A later test found that the cells of amorphous Si₅₅H₃₃C₁₂ at 1.803 g/cm³ (a packing of 82) have partly unmixed. On average, Si is 95% of the atoms in a cell's richer half and 26% in the other, where a random mix would give about 62% and 48%. The means over the cells may therefore depend on their size, and needn't be a uniform film's. "}, "run_times": ["melt and quenches on learned NEPs in LAMMPS, and an anneal on PET-MAD-S 1.6, 6 runs (127 to 133 atoms): 5,461 to 6,520 s each on 4 vCPUs (AMD EPYC).", "r²SCAN+rVV10 relaxation in VASP, 6 runs (127 to 133 atoms): 560 to 2,301 s each on 16 vCPUs (AMD EPYC, Intel Xeon).", "r²SCAN response to a field in VASP, with no result, 3 runs: 75 to 118 s each on 16 vCPUs (AMD EPYC, Intel Xeon).", "r²SCAN+rVV10 elastic constants in VASP, 6 runs (127 to 133 atoms): 849 to 2,560 s each on 16 vCPUs (AMD EPYC, Intel Xeon).", "HSE06 levels in VASP, 4 runs (127 to 133 atoms): 121 to 792 s each on 16 vCPUs (AMD EPYC).", "r²SCAN optical spectrum in VASP, 4 runs (127 to 133 atoms): 555 to 1,200 s each on 16 vCPUs (AMD EPYC, Intel Xeon).", "r²SCAN response to a field in VASP (127 atoms): 2,086 s on 16 vCPUs (AMD EPYC).", "r²SCAN+rVV10 force constants in VASP (127 atoms): 851 s on 16 vCPUs (AMD EPYC)."]}